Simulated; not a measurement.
{"formula": "InSe", "space_group": "P6_3/mmc", "property": "infrared spectrum", "method": {"name": "r²SCAN+rVV10, from the harmonic vibrations at Γ and the Born charges, with the response to a field in r²SCAN", "program": "dft", "known_error": "In our tests of r²SCAN on 200 measured infrared and Raman lines of 41 crystals, half of the frequencies were within 1.6% and nine in ten within 7%, soft ones worst, but no intensity was compared with a measurement."}, "notes": ["The lines are at their harmonic, transverse frequencies. Stability away from Γ wasn't calculated. Only some are described one by one, mostly the strongest. Intensities are areas, averaged over directions and for a mole of the formula as it's written. A relative one has the largest as 100, and is null where symmetry forbids the line. Brackets give the direction of the field that is absorbed. Only the main shares of the kinetic energy are given. A line with no motion named may still stretch bonds."], "caution": "Some of these results are doubtful; see the notes after them.", "values": {"infrared_active_lines": 2, "strongest_line_cm-1": 176, "its_intensity_km_per_mol": 238, "total_intensity_km_per_mol": 265, "highest_polar_longitudinal_frequency_cm-1": 212, "lines": [{"frequency_cm-1": 17, "symmetry": "E2g", "relative_intensity": null, "raman_active": true, "kinetic_energy": "In 60%, Se 40%"}, {"frequency_cm-1": 176, "symmetry": "E1u (⊥ c)", "relative_intensity": 100, "raman_active": false, "kinetic_energy": "Se 59%, In 41%", "motion": "stretches In–Se"}, {"frequency_cm-1": 191, "symmetry": "A2u (∥ c)", "relative_intensity": 12, "raman_active": false, "kinetic_energy": "Se 59%, In 41%", "motion": "stretches In–Se"}, {"frequency_cm-1": 228, "symmetry": "B2u", "relative_intensity": null, "raman_active": false, "kinetic_energy": "In 70%, Se 30%"}], "all_absorbing_lines_cm-1": [176, 191], "their_relative_intensities": [100, 12]}, "structure": {"cell": {"a": 4.017, "c": 16.929}, "sites": [["In", "4f", "1/3", "2/3", 0.1677], ["Se", "4f", "1/3", "2/3", 0.5928]], "relaxed_in": "r²SCAN+rVV10", "starting_structure": "a calculated one from the Materials Project"}, "ground_state": {"method": "r²SCAN+rVV10", "program": "dft", "energy_above_hull_meV_per_atom": 0, "magnetic_order": "none"}, "notes_on_the_results": {"notes": ["By symmetry, the optical modes are 2A1g + 2E1g + 2E2g, seen in Raman spectra alone; A2u + E1u, seen in infrared spectra alone; and 2B1g + 2B2u + 2E2u, seen in neither.", "The Born charges, as means over directions and each element's atoms, are 1.97 for In and −1.97 for Se.", "The lowest vibration at Γ, at 17 cm⁻¹, is too near zero to tell whether the crystal would distort.", "The remaining notes are on the crystal's structure and ground state.", "At its size, the gap in r²SCAN+rVV10 is typically 20 to 40% too narrow, by our tests, and can be under half the real one."]}, "run_times": {"this_property": ["r²SCAN+rVV10 finite-difference Γ-point phonons with their ground state (8 atoms, 128 k-points): 40 s on 16 vCPUs (AMD EPYC).", "r²SCAN DFPT permittivity and Born charges with their ground state (8 atoms, 128 k-points, 784-point k-mesh for the field's response in a reduced basis): 1.8 min on 16 vCPUs (AMD EPYC).", "Together these used 40 vCPU-minutes."]}}